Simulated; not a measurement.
{"formula": "VMoC", "space_group": "P3m1", "property": "Bader charges", "method": {"name": "r²SCAN, with Bader's analysis of the density", "program": "our DFT code", "known_error": "In our tests on over 100 crystals, our DFT code's and VASP's mean charges of an element differed by 0.01 e in the median, and by about 0.3 e at most, in perchlorates, where our DFT code's match a calculation with all the electrons."}, "notes": ["A Bader charge is not an oxidation state: in a salt it's usually smaller, and in an alloy it also counts how the atoms share the space.", "Our own script averages the atoms' charges, and gives any maximum of the density on a bond between two like atoms of a non-metal or metalloid to those atoms.", "Electrons between the atoms, as in an electride, count as an atom's unless the density has a maximum there."], "structure": {"cell": {"a": 2.97, "c": 4.562}, "sites": [["V", "1a", 0, 0, 0], ["Mo", "1b", "1/3", "2/3", 0.4963], ["C", "1c", "2/3", "1/3", 0.766]], "relaxed_in": "r²SCAN", "starting_structure": "a calculated one from the Alexandria database"}, "values": {"mean_charges_e": {"V": 1.13, "Mo": 0.5, "C": -1.63}, "mean_basin_volumes_Å3": {"V": 9.9, "Mo": 15.2, "C": 9.8}}, "ground_state": {"method": "r²SCAN", "program": "our DFT code", "energy_above_hull_meV_per_atom": 72, "magnetic_order": "none"}, "run_times": {"this_property": ["Our DFT code, r²SCAN single point with Bader charges (3 atoms, 7,260 k-points): 19 s on 4 vCPUs (AMD EPYC)."]}}